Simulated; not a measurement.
{"formula": "La2Pd12Sb7", "space_group": "P-3", "property": "Bader charges", "method": {"name": "r²SCAN, with Bader's analysis of the density", "program": "our DFT code", "known_error": "In our tests on over 100 crystals, our DFT code's and VASP's mean charges of an element differed by 0.01 e in the median, and by about 0.3 e at most, in perchlorates, where our DFT code's match a calculation with all the electrons."}, "notes": ["Sites are numbered by element in the order of the structure's list, and are given only where an element's atoms differ by 0.05 e or more.", "A Bader charge is not an oxidation state: in a salt it's usually smaller, and in an alloy it also counts how the atoms share the space.", "Our own script averages the atoms' charges, and gives any maximum of the density on a bond between two like atoms of a non-metal or metalloid to those atoms.", "Electrons between the atoms, as in an electride, count as an atom's unless the density has a maximum there.", "The values leave out spin–orbit coupling."], "values": {"mean_charges_e": {"La": 1.6, "Pd": -0.4, "Sb": 0.23}, "charges_of_unlike_sites_e": {"Pd1": -0.51, "Pd2": -0.29, "Sb1": 0.55, "Sb2": 0.18}, "mean_basin_volumes_Å3": {"La": 22.8, "Pd": 18.9, "Sb": 20.8}}, "structure": {"cell": {"a": 10.485, "c": 4.388}, "sites": [["La", "2d", "1/3", "2/3", 0.2646], ["Pd", "6g", 0.0598, 0.4351, 0.7342], ["Pd", "6g", 0.122, 0.2541, 0.2901], ["Sb", "1a", 0, 0, 0], ["Sb", "6g", 0.1069, 0.7048, 0.7735]], "relaxed_in": "r²SCAN", "starting_structure": "a calculated one from the Alexandria database"}, "ground_state": {"method": "r²SCAN", "program": "our DFT code", "energy_above_hull_meV_per_atom": 5, "magnetic_order": "none"}, "run_times": {"this_property": ["Our DFT code, r²SCAN single point with Bader charges (21 atoms, 275 k-points): 55 s on 16 vCPUs (Intel Xeon)."]}}